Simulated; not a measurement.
{"formula": "Mg4Ta2O9", "space_group": "P-3c1", "property": "point defect", "of": {"defect": "Mg on Ta's site"}, "method": {"name": "r²SCAN supercell at one k-point, searched from several starting structures in PBEsol, corrected for its size, and set against HSE06's band edges, with the energies of the states that are stable or nearly so from a larger supercell of 270 atoms", "program": "VASP 6.6.1, with our DFT code for the band edges and the permittivity, and pydefect 0.10.1 for the correction", "known_error": "This sort of defect wasn't checked systematically, but donors' levels deeper than 0.1 eV were 0.4 eV from measured ones on average, and anion vacancies' 0.6 eV, and localised holes were up to 0.8 eV too deep; formation energies were 0.5 eV off for Schottky and Frenkel pairs, nearly all in halides, and a like calculation of neutral oxygen vacancies was 0.8 eV off; those tests had no larger supercell."}, "notes": ["Charges from +3 to −3 were calculated, in a supercell of 120 atoms whose images lie 10.3 Å apart. There, at one mean-value k-point, away from Γ, VASP relaxed 53 defect structures with PBEsol, and then, with r²SCAN, the best at each charge that the defect held. A relaxation stops, often at its first step in the second functional, once it is predicted to gain under 4 meV more in the first or 8 meV in the second, and that gain is counted. One that runs out of steps may have up to 50 meV left. The size correction (after Kumagai and Oba) uses a static permittivity of 11.4 to 12.9 by axis.", "The remaining notes are on the crystal's structure and ground state.", "In a wide-gap oxide of Ti, V, Nb, Ta, Mo or W, the gap in r²SCAN is typically 0 to 15% below the measured edge of absorption, by our tests."], "caution": "Some of these results are doubtful; see the notes after them.", "values": {"host_band_gap_eV": 5.95, "stable_charges": [2, 1, 0, -2, -3], "further_charges_may_be_stable": true, "transition_levels": [{"charges": "+2/+1", "above_valence_band_eV": 0.69, "below_conduction_band_eV": 5.26}, {"charges": "+1/0", "above_valence_band_eV": 0.99, "below_conduction_band_eV": 4.96}, {"charges": "0/-2", "above_valence_band_eV": null, "below_conduction_band_eV": null}, {"charges": "-2/-3", "above_valence_band_eV": 3.08, "below_conduction_band_eV": 2.87, "kind": "hole localised at the defect"}], "formation_energy_with_fermi_level_at_valence_band_top_eV": {"+2": 3.7, "+1": 4.39, "0": 5.38, "-1": 7.12, "-2": 8.67, "-3": 11.75}, "formation_energy_with_fermi_level_in_mid_gap_eV": 2.72, "growth_for_these_energies": {"favours_the_defect": "most", "chemical_potentials_from_elements_at_0_K_eV": {"Mg": -4.85, "Ta": -8.59}, "in_equilibrium_with": ["O₂ gas at 1000 K and 1 bar", "solid MgO from the Materials Project"]}, "opposite_growth": {"chemical_potentials_from_elements_at_0_K_eV": {"Mg": -1.63, "Ta": 0.0}, "in_equilibrium_with": ["elemental Ta", "solid MgTa₂O₆ (structure by analogy)"], "adds_to_formation_energy_eV": 5.38}, "unpaired_electrons": {"+2": 3, "+1": 0, "0": null, "-2": 1, "-3": 0}, "capture_of_a_carrier": {"charge_before": -2, "captures": "electron", "zero_phonon_line_eV": 2.87, "relaxation_energy_eV": 1.18, "mean_phonon_energy_meV": 63, "huang_rhys_factor": 18.8, "classical_barrier_to_nonradiative_capture_eV": 0.61, "emission_peak_if_radiative_eV": 1.7, "emission_width_at_300_K_eV": 0.7}}, "structure": {"cell": {"a": 5.156, "c": 14.03}, "sites": [["Mg", "4d", "1/3", "2/3", 0.0162], ["Mg", "4d", "1/3", "2/3", 0.3094], ["Ta", "4c", 0, 0, 0.1426], ["O", "6f", 0.2885, 0, 0.25], ["O", "12g", 0.0287, 0.3467, 0.9153]], "relaxed_in": "r²SCAN", "starting_structure": "a measured one from the Crystallography Open Database"}, "ground_state": {"method": "r²SCAN", "program": "our DFT code", "energy_above_hull_meV_per_atom": 0, "magnetic_order": "none"}, "notes_on_the_results": {"notes": ["Aligned by the mean electrostatic potential, HSE06's valence-band top lies 0.79 eV below r²SCAN's, and its conduction-band bottom 0.33 eV above r²SCAN's, whose gap is 4.83 eV with the supercell's settings. These values leave out spin–orbit coupling, which narrows the ground state's gap by 0.06 eV. Unless it is said below, a deep level stays put while those edges move, so its depth changes by that edge's shift.", "With r²SCAN, VASP also relaxed the states that are stable or nearly so in a larger supercell, of 270 atoms whose images lie 15.5 Å apart, and corrected them likewise. That changed their energies by −0.11 eV at +2, −0.03 eV at +1, −0.01 eV at 0, 0.00 eV at −1, −0.02 eV at −2 with the hole trapped and −0.09 eV at −3. The results include those changes, while the structures, the relaxation that follows a capture and any other state's energy are the first cell's. Counting from the valence-band top, the first cell alone gave (+2/+1) at 0.61 eV; (+1/0) at 0.97 eV; (0/−2) unsettled at 1.65 eV; (−2/−3) at 3.15 eV.", "The level (0/−2) isn't settled, since if the localised hole comes out too deep, it comes out too near the valence band. The crossing (0/−3) doesn't depend on that, and lies 2.12 eV above the valence-band top. At the level (−2/−3) the hole is localised on a single O (one with 4 Mg neighbours). Its energy is taken from the orbital that it empties, in the distorted cell with that orbital filled, since r²SCAN would spread it out, and moves with the valence-band top from r²SCAN to HSE06.", "At a charge of −3, it has 6 O at 1.99 to 2.31 Å, where Ta had 6 O at 1.90 to 2.12 Å. At a charge of 0, with one unpaired electron and 57% of the atoms' spin on one O, it has 6 O at 1.91 to 2.26 Å, where Ta had 6 O at 1.90 to 2.12 Å, and lies 0.3 Å off the site, and one O atom has moved 0.9 Å off its site, and two O have formed a bond of 1.52 Å. At a charge of +1, it has 5 O at 1.81 to 2.16 Å, where Ta had 6 O at 1.90 to 2.12 Å (of which 1 O is now 2.75 Å away), and lies 0.8 Å off the site, and one O atom has moved 1.7 Å off its site, and two O have formed a bond of 1.48 Å. At a charge of +2, with three unpaired electrons and 77% of the atoms' spin on four O, it has 5 O at 1.91 to 2.07 Å, where Ta had 6 O at 1.90 to 2.12 Å (of which 1 O is now 2.42 Å away), and lies 0.5 Å off the site, and one O atom has moved 1.1 Å off its site, and two O have formed a bond of 1.37 Å. At a charge of −2 the defect has the localised hole. 83% of its orbital is on one O. The O's 4 bonds to Mg, of 1.94 to 2.01 Å, lengthen by between 0.11 and 0.18 Å.", "At a charge of −2 the defect can capture an electron from the conduction-band bottom, which frees 2.87 eV. The atoms then move, by 1.8 amu^½ Å in mass-weighted distance, and give 1.18 eV to phonons, so the emission peaks at 1.70 eV. Of that relaxation, 0.31 eV is the correction for the cell's size, mostly for the ions' polarisation beyond it. The motion and its forces are only those within the cell. By the forces that set off that motion, the phonons' mean energy is 63 meV, and so the Huang–Rhys factor is 19. That makes the band 0.64 eV wide at half its height in the cold, and 0.70 eV at 300 K. The two states' parabolas cross 0.61 eV up, which is the classical barrier to capture without light. Any error in HSE06's gap passes into these energies. Stiff modes rule the phonons' mean energy, so the Huang–Rhys factor is a lower bound. The electron is taken from its band's edge, though by this method it first traps itself in this crystal, by 0.65 eV, which would lower the zero-phonon line by as much. In our tests in GaN, this method's emission peaks were 0.15 to 0.9 eV too low.", "The spin isn't settled, since in the first supercell, with three unpaired electrons the charge of 0 lies only about 0.08 eV higher than with one.", "By this method a hole also traps itself in the perfect crystal, by 0.86 eV, so no more than the rest of its depth binds it to the defect.", "These numbers aren't settled, and are only for information. Counted from the valence-band top, the runs put the level (0/−2) at 1.65 eV.", "O₂ is taken as no richer than at 1000 K and 1 bar, and all else is at 0 K. With the Fermi level less than 2.04 eV below the conduction-band bottom its energy is below zero, so it would form until it had pushed the Fermi level back.", "The size correction reaches 1.6 eV in the first supercell, so the energy at a charge of −3 is less sure. The level (+2/+1) lies inside r²SCAN's own valence band, and would leave the gap if it moved with that edge to HSE06's. By this method, the last hole at a charge of +2 and +1 is bound hardly more deeply, if at all, than one that traps itself in the perfect crystal, which gains 0.86 eV with its self-interaction avoided. So it may belong or pass to the host, and those charges may not be stable. Each charge's spin was chosen at a k-point that splits degenerate levels, and in PBEsol unless another came close there, so a higher one may be the true one. This Mg has no valence electron left to give once the defect's charge is −3, so at +1 the further holes are on the host's atoms. Only the nearest neighbours are listed, so longer bonds may be left out. In such a compound of Ta, HSE06's gap may be too wide as well as too narrow, and the levels' depths err with it. The edges' error also passes into the formation energies of charged states, and of those with a shallow or localised carrier."]}, "run_times": {"this_property": ["Our DFT code, HSE06 single point with band energies (30 atoms, 36 k-points, bands at 3 k-points): 1.7 min on 16 vCPUs (AMD EPYC).", "Our DFT code, r²SCAN single point with band energies (30 atoms, 72 k-points, bands at 4 k-points): 19 s on 4 vCPUs (Intel Xeon 6975P-C).", "Our DFT code, r²SCAN DFPT Γ-point phonons, permittivity and Born charges with their ground state (30 atoms, 36 k-points, further k-points of its own for the field's response): 61 s on 16 vCPUs (AMD EPYC).", "pydefect, finite-size charge corrections, 64 runs: 2 to 6 s each on 4 vCPUs, summing to 2.9 min.", "Its runs, timed or not, include those on the perfect crystal, and any on an element, but not those behind its hull of competing phases."]}}